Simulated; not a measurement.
{"formula": "Tl2NpI2Cl4", "space_group": "I4/mmm", "property": "relaxed structure and formation energy", "method": {"name": "r²SCAN+U (U = 1 eV on Np)", "program": "dft", "known_error": "On 18 oxides and halides of Np and Pu in our tests, each left out of the fit of its elements' energies, it missed measured formation enthalpies by 0.04 eV per atom on average, but, partly against estimated enthalpies, it put some halides 0.05 to 0.27 too low."}, "notes": ["A learned potential took the relaxation's first steps, and DFT finished it. No distortion of lower symmetry was looked for, except any that an order of spins or orbitals brings, so the crystal may be unstable against one.", "The values with spin–orbit coupling rest on a further run, with no atom moved and the spins started along c. All the others leave it out.", "The hull is built from a list of measured and predicted phases of these elements, in the same method. Most of those were relaxed by a learned potential and then loosely by DFT, which in a few left the potential's cell as it was.", "The energies of the metals with a U, and of O₂, F₂ and Cl₂, each have a shift that is fitted to measured formation enthalpies.", "In our tests on halides, partly against estimated enthalpies, the method favoured trivalent Np too much, by up to 0.25 eV per atom, which bears on the energy above the hull.", "The formation energy is relative to hcp Tl, Np's fitted energy, solid I₂ and Cl₂'s fitted energy.", "Our list of phases has no other structure of this formula, so none was compared.", "The moments on neptunium are the spins alone, without the orbital moment, which opposes the spin and is usually as large or larger. The real moments on neptunium, and their order, may be quite different, or they may vanish.", "Neptunium has no stable isotope, so this crystal is radioactive.", "Its gap is called direct or indirect in the zone of the magnetic cell, which is twice as large as the crystal's primitive cell and folds its bands.", "The formation energy isn't corrected for spin–orbit coupling.", "In our tests on NpO₂ and PuO₂, the gap in r²SCAN+U was 0.9 to 1.4 eV too narrow (against the measured gaps in McCleskey et al., J. Appl. Phys. 113, 013515, 2013).", "r²SCAN+U can choose the wrong magnetic order, or give one to a crystal that really has none."], "caution": "Some of these results are doubtful; see the notes after them.", "values": {"formation_energy_eV_per_atom": -1.463, "energy_above_hull_meV_per_atom": 78, "band_gap_eV": 2.02, "gap_is_direct": false, "least_direct_gap_eV": 2.05, "density_g_per_cm3": 5.47, "volume_Å3_per_atom": 35.15, "magnetic_order": "antiferromagnetic", "kind_of_order_is_decided_in_this_method": true, "net_moment_μB_per_formula_unit": 0.0, "band_gap_with_spin_orbit_eV": 1.97, "dimensions_of_bonding": 3, "is_polar": false, "nearest_neighbours_Å": {"Np–Cl": 2.57, "Np–I": 3.05, "Tl–I": 3.68}, "neighbours": {"Tl": "4 I at 3.68 Å [TlI₄ square]", "Np": "4 Cl at 2.57 Å and 2 I at 3.05 Å [NpCl₄I₂ octahedron]", "I": "1 Np at 3.05 Å and 4 Tl at 3.68 Å", "Cl": "1 Np at 2.57 Å"}, "shortest_distances_of_other_pairs_Å": {"Tl–Cl": 3.92}, "lowest_mixture_of_other_formulas": [{"formula": "Tl2NpCl5", "space_group": "Pnma", "share_of_atoms": 0.444, "formation_energy_eV_per_atom": -1.848, "structure_is_from": "Alexandria"}, {"formula": "NpCl3", "space_group": "P6_3/m", "share_of_atoms": 0.222, "formation_energy_eV_per_atom": -2.461, "structure_is_from": "the Materials Project"}, {"formula": "TlI3", "space_group": "Pnma", "share_of_atoms": 0.222, "formation_energy_eV_per_atom": -0.398, "structure_is_from": "the Materials Project"}, {"formula": "TlI", "space_group": "Cmcm", "share_of_atoms": 0.111, "formation_energy_eV_per_atom": -0.754, "structure_is_from": "the Materials Project"}], "energy_above_that_mixture_meV_per_atom": 78}, "structure": {"cell": {"a": 7.347, "c": 11.723}, "sites": [["Tl", "4d", 0, 0.5, 0.25], ["Np", "2a", 0, 0, 0], ["I", "4e", 0, 0, 0.2601], ["Cl", "8h", 0.2478, 0.2478, 0]], "relaxed_in": "r²SCAN+U (U = 1 eV on Np)", "before_relaxation": {"source": "a calculated one from the Alexandria database", "space_group": "I4/mmm", "cell": {"a": 7.412, "c": 11.971}, "sites": [["Tl", "4d", 0, 0.5, 0.25], ["Np", "2a", 0, 0, 0], ["I", "4e", 0, 0, 0.2562], ["Cl", "8h", 0.2452, 0.2452, 0]]}}, "notes_on_the_results": {"notes": ["Through its 4 I, Tl shares edges with 4 Tl, and corners with 4 Tl (Tl–I–Tl 176°) and 4 Np. Through its 2 I and 4 Cl, Np shares corners with 8 Tl.", "The spins lie 7.3 Å or more apart and hardly couple, so they would be paramagnetic at all but the lowest temperatures.", "Occupations of the f shells' natural orbitals, out of 1 for each spin, with U = 1 eV on Np: Np, majority 1.00 × 3, 0.17 × 2, 0.14, 0.00 and minority 0.11 × 2, 0.08, 0.03, 0.02 × 2, 0.00. These 5f orbitals are found without spin–orbit coupling, which would mix them, so the real states are combinations of them.", "The electrons with a U may settle in several states, and this is the lowest that a search found in this cell."]}, "run_times": {"relaxation_and_ground_state": ["The learned potential PET-OMat, first guess at the structure, which DFT may not use (9 atoms): 8 s on 4 vCPUs (AMD EPYC).", "r²SCAN+U single point, 10 runs: from 12 s (9 atoms, 3×3×3 k-mesh, light settings) to 43 s (18 atoms, 8 k-points, spin-polarised, light settings) on 4 vCPUs (Intel Xeon), summing to 4.5 min.", "r²SCAN+U single point (18 atoms, 32 k-points, spin-polarised, light settings): 23 s on 16 vCPUs (Intel Xeon).", "r²SCAN+U search for the lowest filling of the orbitals, 2 runs (spin-polarised, light settings): 18 s (9 atoms, 2×2×2 k-mesh) and 31 s (18 atoms, 4 k-points) on 4 vCPUs (Intel Xeon).", "r²SCAN+U relaxation (9 atoms, 3×3×3 k-mesh, spin-polarised, 8 steps): 2.4 min on 4 vCPUs (Intel Xeon).", "r²SCAN+U relaxation, 3 runs (spin-polarised, 3 steps): from 28 s (9 atoms, 5×5×5 k-mesh) to 2.8 min (18 atoms, 64 k-points) on 16 vCPUs (Intel Xeon), summing to 4.1 min.", "r²SCAN+U single point with band energies, 3 runs (18 atoms, spin-polarised): from 57 s (18 k-points, bands at 10 k-points) to 90 s (64 k-points, bands at 29 k-points) on 16 vCPUs (Intel Xeon), summing to 3.5 min.", "r²SCAN+U+SOC single point with band energies (18 atoms, 18 k-points, bands at 10 k-points): 4.9 min on 16 vCPUs (Intel Xeon).", "Together these used 3.9 vCPU-hours."]}}